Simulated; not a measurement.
{"reaction": "Ga(NHMe)3 → GaH(NHMe)2 + HN=CH2", "what": "β-Hydride elimination from NHMe in tris(methylamido)gallium, in the gas", "ligands": {"NHMe": "methylamido"}, "about": "Each species is calculated as one uncharged molecule in vacuum, in its lowest form found, whatever its form in a real solid, liquid or vapour. Molecules are chosen to fill series, and some have never been made.", "series": ["β-Hydride elimination from NHMe in M(NHMe)3, in the gas", "β-Hydride elimination from X in GaX3, in the gas", "β-Hydride elimination from NHMe in Ga(NHMe)Z2, in the gas"], "method": {"program": "Our DFT code, in Gaussian basis sets, with all electrons and scalar relativity (X2C).", "structures": "Shapes, conformers and spins were searched with the learned potential OrbMol-v2. The lowest few of each spin were then relaxed in PBE0-D3(BJ), which also gave the harmonic vibrations. That used x2c-TZVPPall on C and H, and the energies' basis on other atoms.", "energies": "Single points on those structures, each with a search for lower electronic states, in x2c-TZVPPall (quadruple zeta from K on) with added diffuse functions, and with no counterpoise correction. Open shells are unrestricted, and so is a singlet where that lowers it. Each species has the spin that is lowest in ωB97M-V, which is the main method. ωB97M(2) is a double hybrid.", "CCSD(T)": "On restricted Hartree–Fock orbitals, in x2c-TZVPPall, plus MP2's change on going to x2c-QZVPPall with added diffuse functions. Hf to Hg instead have cc-pwCVTZ-PP and cc-pwCVQZ-PP, with core potentials. The valence is correlated, with any shells just under it, and the rest is frozen. It isn't extrapolated to a complete basis.", "ωB97M-V in PySCF": "A repeat in a second code, PySCF, on the same structures, in def2-TZVPPD, which has core potentials beyond Kr and otherwise no relativity.", "thermal_terms": "An ideal gas at 1 bar, of rigid rotors with PBE0-D3(BJ)'s unscaled harmonic vibrations. The entropy of modes under about 100 cm⁻¹ is damped by Grimme's formula. Only one conformer counts, so entropies and free energies of floppy molecules are rough. All the methods share these terms, and the spin–orbit shift.", "charges_and_bond_orders": "Intrinsic charges and spin populations come from our DFT code's own form of intrinsic atomic orbitals, and bond orders are Wiberg–Mayer indices in similar orbitals.", "spin_orbit_coupling": "Only degenerate radicals' first-order lowering is counted, from their PBE0 orbitals, or for a free atom from our DFT code's built-in PBE atom."}, "check_against_measurements": "This kind of step is unchecked, as the check had no such case. On 16 measured enthalpies of reductive elimination (of H2, CH4, SiH4 or a halogen, mostly from groups 13 and 14), ωB97M-V is off by a mean of 11 kJ/mol (3.7%), and passes the marks that were set beforehand.", "check_of_the_search": "Of 139 random reactions that were searched again, with 2.5 times the effort and other random starts, 0 of 263 species and 2 of 32 saddles came out over 4 kJ/mol lower. The largest fall in a barrier was 41 kJ/mol (13%). The reaction enthalpies moved by a mean of 0.1 kJ/mol (0.04%). That leaves out 1 whose repeat hadn't ended.", "products_less_reactants": {"enthalpy_at_298_K_kJ_per_mol": {"ωB97M-V": 120.6, "PBE0-D3(BJ)": 132.7, "r²SCAN-D4": 125.0, "ωB97M(2)": 122.6, "CCSD(T)": 120.9, "ωB97M-V in PySCF": 124.6}, "agreement": "The 6 values agree on its sign. They span 12 kJ/mol, or 10% of ωB97M-V's.", "its_parts_kJ_per_mol": {"ωB97M-V electronic energy": 137.4, "spin–orbit shift": 0.0, "PBE0-D3(BJ) zero-point energy": -17.1, "heating to 298 K": 0.3}, "PBE0-D3(BJ)_entropy_at_298_K_J_per_mol_K": 156, "ωB97M-V_Gibbs_energy_at_1_bar_kJ_per_mol": {"298 K": 74, "500 K": 40, "700 K": 6}, "D3(BJ)_dispersion's_part_of_PBE0's_value_kJ_per_mol": 8.0}, "barrier": {"path": "One step, in the reactant's spin, in which a hydrogen moves from the ligand's β carbon to the centre, through a four-membered ring. No other mechanism was searched, and one may be faster.", "search": "It's the lowest found in 32 tries with the learned potential OrbMol-v2, refined in PBE0-D3(BJ). It was followed downhill to both sides in PBE0-D3(BJ) too.", "check_against_measurements": "This reaction counts as unchecked, as the check had too few cases like it. A check on 9 measured activation energies (of β-hydride elimination from alkyls of B, Al and Ga, and of the decay of SiH4, Si2H6 and GeH4) missed its marks, as only 5 gave a saddle in PBE0. With ωB97M-V added for such saddles, 9 of the same cases give one, and ωB97M-V is off by a mean of 10 kJ/mol (6.3%), and most on Si2H6, whose saddle lies under its products. Its changes between like molecules are 83% off, and too few are clear for a verdict.", "from_the_separate_reactants_to_the_saddle_without_tunnelling": {"enthalpy_at_298_K_kJ_per_mol": {"ωB97M-V": 197.6, "PBE0-D3(BJ)": 193.0, "r²SCAN-D4": 178.8, "ωB97M(2)": 200.1, "CCSD(T)": 198.0, "ωB97M-V in PySCF": 193.8}, "agreement": "The 6 values agree on its sign. They span 21 kJ/mol, or 11% of ωB97M-V's.", "its_parts_kJ_per_mol": {"ωB97M-V electronic energy": 212.8, "spin–orbit shift": 0.0, "PBE0-D3(BJ) zero-point energy": -11.3, "heating to 298 K": -4.0}, "PBE0-D3(BJ)_entropy_at_298_K_J_per_mol_K": -22, "ωB97M-V_Gibbs_energy_at_1_bar_kJ_per_mol": {"298 K": 204, "500 K": 206, "700 K": 208}, "D3(BJ)_dispersion's_part_of_PBE0's_value_kJ_per_mol": -2.9}, "saddle_in_PBE0-D3(BJ)": {"imaginary_wavenumber_cm⁻¹": 595, "breaking": [{"bond": "C–H", "length_Å": 1.735, "order": 0.28}, {"bond": "Ga–N", "length_Å": 2.065, "order": 0.45}], "forming": [{"bond": "Ga–H", "length_Å": 1.7, "order": 0.51}], "moving_hydrogen's_intrinsic_charge_e": -0.16, "centre's_intrinsic_charge_e": 0.89, "atoms_Å": "Ga 0.000 0.000 0.000; C 0.679 -0.802 -2.656; N -0.354 -0.742 -1.643; H 1.614 -1.133 -2.199; H 0.423 -1.537 -3.426; H 0.876 0.152 -3.168; H -1.242 -0.464 -2.034; C -1.437 -1.580 1.896; N -0.823 -0.294 1.618; H -1.607 -1.700 2.971; H -2.395 -1.751 1.388; H -0.766 -2.385 1.590; H -1.395 0.472 1.938; C 2.108 0.917 0.187; N 1.985 -0.386 0.416; H 2.408 1.633 0.953; H 0.527 1.616 0.047; H 2.292 1.234 -0.836; H 1.991 -0.573 1.414"}}, "rates": {"method": "Transition-state theory for this one path, with no tunnelling or recrossing. It's capped where the step or its reverse would outrun the collisions of hard spheres 5 Å across. It's the forward rate alone, in the high-pressure limit, so a small molecule at a reactor's pressure can be far slower, and a surface far faster. The rates aren't checked against measurements, and an error of 10 kJ/mol changes one 8-fold at 300 °C. The methods share their entropies, whose error can be tenfold too, and isn't in the spread.", "200 °C": {"log10_of_the_rate_per_s": {"ωB97M-V": -9.8, "PBE0-D3(BJ)": -9.3, "r²SCAN-D4": -7.7, "ωB97M(2)": -10.0, "CCSD(T)": -9.8}, "spread_across_methods_in_powers_of_ten": 2.4, "in_ωB97M-V": {"set_by": "the saddle", "ΔH_kJ_per_mol": 196, "log10_of_the_prefactor_of_exp(−ΔH/RT)_per_s": 11.9}}, "300 °C": {"log10_of_the_rate_per_s": {"ωB97M-V": -5.8, "PBE0-D3(BJ)": -5.4, "r²SCAN-D4": -4.1, "ωB97M(2)": -6.0, "CCSD(T)": -5.8}, "spread_across_methods_in_powers_of_ten": 1.9, "in_ωB97M-V": {"set_by": "the saddle", "ΔH_kJ_per_mol": 196, "log10_of_the_prefactor_of_exp(−ΔH/RT)_per_s": 12.1}}, "400 °C": {"log10_of_the_rate_per_s": {"ωB97M-V": -3.0, "PBE0-D3(BJ)": -2.7, "r²SCAN-D4": -1.5, "ωB97M(2)": -3.2, "CCSD(T)": -3.0}, "spread_across_methods_in_powers_of_ten": 1.7, "in_ωB97M-V": {"set_by": "the saddle", "ΔH_kJ_per_mol": 196, "log10_of_the_prefactor_of_exp(−ΔH/RT)_per_s": 12.2}}}, "species": [{"species": "Ga(NHMe)3", "name": "tris(methylamido)gallium", "formula": "C3H12GaN3", "spin": "singlet", "starts_relaxed": {"by the learned potential": 32, "by DFT, until clearly higher": 2}, "in_PBE0-D3(BJ)": {"bonds_to_the_centre": [{"ligand": "NHMe", "count": 3, "distances_Å": {"Ga–N": 1.81}, "bond_order": 0.94, "relaxed_force_constant_N_per_m": 343, "ligand's_intrinsic_charge_e": -0.33}], "angles_degrees": {"N–Ga–N": [120]}, "centre's_charge_e": {"intrinsic": 1.0, "Bader": 1.68}, "dipole_moment_D": 0.62, "highest_filled_level_eV": -6.08, "orbital_gap_eV": 5.73, "zero_point_energy_kJ_per_mol": 423.6, "entropy_at_298_K_J_per_mol_K": 451, "strongest_harmonic_infrared_bands_[cm⁻¹,km/mol]": [[362, 190], [662, 172], [1153, 300], [2992, 366], [3039, 132]], "atoms_Å": "Ga 0.000 0.000 0.000; C 0.493 -0.345 -2.837; N -0.332 -0.588 -1.679; H 1.488 -0.018 -2.526; H 0.638 -1.252 -3.435; H 0.093 0.430 -3.503; H -1.234 -0.971 -1.901; C -2.287 -1.286 1.235; N -1.098 -0.478 1.357; H -2.352 -2.039 2.028; H -3.216 -0.703 1.254; H -2.271 -1.833 0.290; H -1.013 -0.019 2.248; C 1.925 1.420 1.642; N 1.500 0.951 0.345; H 1.740 2.490 1.801; H 2.992 1.239 1.813; H 1.389 0.882 2.427; H 2.020 1.351 -0.417"}}, {"species": "GaH(NHMe)2", "name": "hydridobis(methylamido)gallium", "formula": "C2H9GaN2", "spin": "singlet", "starts_relaxed": {"by the learned potential": 32, "by DFT, until clearly higher": 3}, "in_PBE0-D3(BJ)": {"bonds_to_the_centre": [{"ligand": "H", "count": 1, "distances_Å": {"Ga–H": 1.538}, "bond_order": 0.93, "relaxed_force_constant_N_per_m": 240, "ligand's_intrinsic_charge_e": -0.16}, {"ligand": "NHMe", "count": 2, "distances_Å": {"Ga–N": 1.808}, "bond_order": 1.01, "relaxed_force_constant_N_per_m": 377, "ligand's_intrinsic_charge_e": -0.31}], "angles_degrees": {"H–Ga–N": [121, 122], "N–Ga–N": [117]}, "centre's_charge_e": {"intrinsic": 0.79, "Bader": 1.48}, "dipole_moment_D": 0.67, "highest_filled_level_eV": -6.11, "orbital_gap_eV": 5.9, "zero_point_energy_kJ_per_mol": 301.3, "entropy_at_298_K_J_per_mol_K": 380, "strongest_harmonic_infrared_bands_[cm⁻¹,km/mol]": [[418, 99], [639, 126], [1154, 193], [2037, 124], [2998, 229]], "atoms_Å": "Ga 0.000 0.000 0.000; H 0.326 0.153 1.495; C 1.134 -0.247 -2.682; N 1.296 -0.103 -1.256; H 0.074 -0.300 -2.938; H 1.553 0.598 -3.241; H 1.598 -1.163 -3.067; H 2.258 -0.054 -0.965; C -2.890 -0.028 0.260; N -1.713 -0.088 -0.572; H -2.598 0.079 1.307; H -3.534 0.826 0.019; H -3.502 -0.935 0.191; H -1.921 -0.187 -1.551"}}, {"species": "HN=CH2", "name": "methanimine", "formula": "CH3N", "smiles": "C=N", "spin": "singlet"}], "run_times": ["search over shapes, conformers and spins, with the learned potential OrbMol-v2, 3 runs (5 to 19 atoms): 16 to 142 s each on 4 vCPUs (AMD EPYC).", "PBE0-D3(BJ) relaxations and vibrations, in our DFT code (19 atoms): 200 s on 8 vCPUs (AMD EPYC).", "single points in four functionals, with PBE0's charges and bond orders, in our DFT code, 2 runs (19 atoms): 115 to 139 s each on 8 vCPUs (AMD EPYC).", "PBE0-D3(BJ) relaxations and vibrations, in our DFT code, 2 runs (5 to 14 atoms): 31 to 228 s each on 4 vCPUs (AMD EPYC).", "single points in four functionals, with PBE0's charges and bond orders, in our DFT code, 2 runs (5 to 14 atoms): 21 to 130 s each on 4 vCPUs (AMD EPYC).", "CCSD(T) in a triple-zeta basis, and MP2 in a quadruple-zeta one, in our DFT code, 3 runs (14 to 19 atoms): 65 to 374 s each on 16 vCPUs (AMD EPYC).", "CCSD(T) in a triple-zeta basis, and MP2 in a quadruple-zeta one, in our DFT code (5 atoms): 10 s on 4 vCPUs (AMD EPYC).", "search for the saddle point, with the learned potential OrbMol-v2 (19 atoms): 358 s on 4 vCPUs (AMD EPYC).", "PBE0-D3(BJ) saddle search and vibrations, in our DFT code (19 atoms): 462 s on 8 vCPUs (AMD EPYC)."]}